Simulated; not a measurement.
{"film": "amorphous CaMgSi₂O₆", "guest": "Mn", "method": "Plane-wave PAW DFT in our DFT code, at Γ, in fixed periodic cells with one added atom of the guest. Many starts were proposed by a learned potential, and r²SCAN found every structure here, with a cutoff of 330 eV, coarse grids and a held total spin. Energies are single points at those structures, with a free spin and the program's search for lower electronic states, in r²SCAN, r²SCAN+rVV10 and PBEsol at 570 eV, and in HSE06 and DD-PBE0 at 510 eV. (The cutoffs are smooth, and the program's warnings quote their upper ends, 10% higher.) Another method may prefer another site, spin or path than r²SCAN's. DD-PBE0 is PBE0 with 1/ε∞ of exact exchange, here 0.38. A full shell with a wide gap was tested for a magnetic state only in r²SCAN. There is no spin–orbit coupling, and no thermal or zero-point term. A cell's highest filled and lowest empty Kohn–Sham levels are given where they lie at the guest, shifted for its images, which can put them outside the gap.", "cells": "The film is modelled by 6 periodic cells, with no surface, which were chosen from 8 for a low energy, a wide gap and few dangling bonds. First the learned potential PET-MAD-S 1.6 quenched them from the melt at a median rate of about 70 K/ps, with springs to keep hot anions from pairing. r²SCAN, in an earlier build of our DFT code, then aged each by keeping whichever of over 100 local disturbances lowered it, and r²SCAN+rVV10 relaxed it to zero stress. This record uses 2 of them.", "check_against_measurements": "We found no measured energy of solution or charge level to check these against. Ten ions' bonds in silica, two silicate glasses and As₂Se₃ were a mean of 3.7% from those in X-ray absorption, and mostly too long, which missed our mark of 3%. The measured ions have compensating charges nearby, which these lack, and six are in a glass of another composition.", "known_errors": "Cells scatter by a median 0.14 eV, and in 10 trials another seed's first search moved the stablest energy by a mean of 0.15 eV (each about 6% of a typical one), and at worst by 0.65 eV. In cells four times as large, 9 energies at charge +1 moved by a mean of 0.02 eV (about 1%), 16 at +2 by 0.10 eV (2%), and 10 at higher charges by 0.25 eV (5%), and at worst by 0.53 eV. About a tenth of charged sites have a potential that is centred away from the guest, and can be further off. VASP's r²SCAN, at the same structures, differed from 21 energies of solution by a mean of 0.04 eV (1.5%). A search twice as hard found a site over 0.1 eV lower for 16 of 81 charges, and ended that much higher for 3. Real films have rarer and deeper sites, and other defects, than a few small cells do, and their density may differ.", "film_alone": {"atoms_in_a_cell": {"Ca": 11, "Mg": 11, "O": 66, "Si": 22}, "density_g_per_cm3": 2.88, "r²SCAN_permittivity_at_Γ_as_a_median_of_three_cells": {"static": 7.91, "optical": 2.63}, "gap_at_Γ_eV": {"r²SCAN": 4.8, "r²SCAN+rVV10": 4.7, "PBEsol": 4.13, "HSE06": 5.9, "DD-PBE0": 7.95}}, "definitions": "An energy of solution is that of moving one atom from its own crystal (Mn started in its antiferromagnetic tetragonal (γ) form, which in r²SCAN and r²SCAN+rVV10 slides to bcc, relaxed in each semilocal method on a dense mesh), or from the vacuum, to the lowest site found in a cell. Any electrons go to or from the middle of that method's gap. A real contact sets another Fermi level, and each eV higher adds the charge × 1 eV, so a negative energy needn't mean that the metal dissolves. A charge is the whole cell's, and needn't be the guest's oxidation state. Its images are corrected by Kumagai and Oba's scheme. Charges from 0 to +4 were tried. A learned potential relaxed over 100 starts in a cell, in its voids and its bonds, and at each charge r²SCAN relaxed the lowest few and some others. In cell 1 r²SCAN also started from low sites found there for Ti and Mo. In cell 2 r²SCAN also started from low sites found there for Co, Mo and Rh. The guest replaces no atom, so a slow reaction with the film could end lower. A charge has values only if r²SCAN leaves no loose electron, hole or spin in the film in at least half of the cells, though the film's own bonds may take up or give a pair of electrons. A level under 0 or over the gap lies in a band. Two of the film's atoms count as bonded up to 0.33 Å over their covalent radii's sum, unless both are Si, Ge, B or P and they share two or more N, O or C neighbours. A bond is listed as broken or made only if their distance also changes by over 0.5 Å, and a metal's contacts with metals, Si or Ge aren't listed.", "stablest_charge_at_mid-gap": {"r²SCAN": "+2", "r²SCAN+rVV10": "+2", "PBEsol": "+2", "HSE06": "+2", "DD-PBE0": "+2"}, "its_mean_energy_of_solution_eV": {"from_its_crystal": {"r²SCAN+rVV10": -0.95, "PBEsol": 0.41}, "from_the_free_atom": {"r²SCAN": -3.98, "r²SCAN+rVV10": -4.4, "PBEsol": -4.15, "HSE06": -3.98, "DD-PBE0": -4.46}}, "references'_moments_μB": {"the_free_atom": 5.0, "an_atom_of_its_crystal": {"r²SCAN": 3.7, "r²SCAN+rVV10": 3.7, "PBEsol": 0.9}}, "mean_charge_levels_over_the_valence_edge_eV": {"r²SCAN": {"+4/+3": -0.15, "+3/+2": 1.5, "+2/0": 3.4}, "r²SCAN+rVV10": {"+4/+3": -0.13, "+3/+2": 1.48, "+2/0": 3.38}, "PBEsol": {"+4/+3": 0.06, "+3/+2": 1.63, "+2/0": 3.03}, "HSE06": {"+4/+3": 0.02, "+3/+2": 2.07, "+2/0": 4.27}, "DD-PBE0": {"+4/+3": 0.74, "+3/+2": 3.1, "+2/0": 5.56}}, "methods_agree_on": {"the_stablest_charge": true, "the_sign_from_its_crystal": false, "the_sign_from_the_free_atom": true}, "by_charge": {"0": {"mean_from_its_crystal_eV": {"r²SCAN": 1.25, "r²SCAN+rVV10": 1.12, "PBEsol": 2.35}, "mean_from_the_free_atom_eV": {"r²SCAN": -1.97, "r²SCAN+rVV10": -2.34, "PBEsol": -2.21, "HSE06": -1.35, "DD-PBE0": -1.3}, "r²SCAN_lowest_sites": {"cell 1": {"from_its_crystal_eV": 1.54, "film's_bonds_changed": {"broken": {"Ca–O": 2, "Mg–O": 1, "Si–O": 2}, "made": {"Ca–O": 3, "Si–Si": 1}}, "neighbours_Å": "O 2.03, O 2.09, O 2.12, O 2.16", "guest's_Bader_charge_e": 1.52, "cell's_moment_μB": 5.0, "guest's_Hirshfeld_moment_μB": 4.57, "highest_filled_level": {"over_the_film's_valence_edge_eV": 0.86, "share_on_the_guest": 0.54}, "atoms_within_3.6_Å_of_the_guest_xyz": "O 1.92 -0.57 0.31; O -1.15 0.56 1.66; O 0.64 0.94 -1.79; O -0.22 -2.12 -0.36; O -2.17 -0.14 -1.92; O -2.43 1.76 -0.09; Ca 1.05 -2.38 1.59; Si 1.60 -0.16 -2.61; O 2.09 1.89 1.44; Si 2.87 -1.06 -0.89; Si -2.67 1.08 1.41; O 1.41 -0.48 2.95; Mg -0.57 0.01 3.47; Si -0.72 -3.23 -1.36; Si -2.95 1.29 -1.57"}, "cell 2": {"from_its_crystal_eV": 0.95, "film's_bonds_changed": {"broken": {"Ca–O": 8, "Mg–O": 9, "Si–O": 3}, "made": {"Ca–O": 7, "Mg–O": 11, "Si–O": 1}}, "neighbours_Å": "O 2.05, O 2.08, O 2.10, O 2.12", "guest's_Bader_charge_e": 1.5, "cell's_moment_μB": 5.0, "guest's_Hirshfeld_moment_μB": 4.56, "atoms_within_3.6_Å_of_the_guest_xyz": "O 0.85 -0.13 -1.86; O -0.33 -1.87 0.84; O -1.65 0.97 0.87; O 1.04 1.23 1.36; O 0.36 2.61 -0.88; Mg -0.58 2.71 0.80; Si 2.61 1.09 1.03; O 2.91 -0.51 0.64; Si -1.91 -2.26 1.18; Mg -0.34 0.85 -3.07; O -2.97 -1.59 0.14; Si 2.03 -0.99 -2.50; Si -2.32 1.17 2.34; Mg -3.58 0.21 0.14"}}}, "+1": {"mean_from_its_crystal_eV": {"r²SCAN+rVV10": 0.62, "PBEsol": 1.46}, "mean_from_the_free_atom_eV": {"r²SCAN": -2.48, "r²SCAN+rVV10": -2.84, "PBEsol": -3.09, "HSE06": -1.95, "DD-PBE0": -2.0}, "r²SCAN_lowest_sites": {"cell 1": {"from_its_crystal_eV": 0.55, "charge_correction_in_that_eV": 0.25, "film's_bonds_changed": {"broken": {"Ca–O": 21, "Mg–O": 12, "Si–O": 4}, "made": {"Ca–O": 20, "Mg–O": 13, "Si–O": 3}}, "neighbours_Å": "O 1.83, O 2.07, O 2.10, O 2.26, Si 2.43, O 2.63", "guest's_Bader_charge_e": 1.33, "cell's_moment_μB": 4.0, "guest's_Hirshfeld_moment_μB": 3.8, "highest_filled_level": {"over_the_film's_valence_edge_eV": 1.18, "share_on_the_guest": 0.43}, "lowest_empty_level": {"over_the_film's_valence_edge_eV": 3.73, "share_on_the_guest": 0.35}, "atoms_within_3.6_Å_of_the_guest_xyz": "O -0.58 -1.33 -1.12; O 1.17 1.65 0.43; O 0.96 -1.26 1.38; O 1.96 -0.31 -1.09; Si -2.04 0.85 -1.00; O -2.33 -0.24 1.21; Si 2.46 1.08 -0.47; Mg -2.17 -1.97 0.02; Ca 0.54 -0.48 -3.00; O -0.66 0.90 3.04; O -1.57 1.33 -2.56; Si 0.79 -2.90 1.47; Si -1.98 -0.01 2.76; O -3.19 -0.28 -1.20; Mg 0.39 -0.96 3.27; Mg 1.69 1.77 2.45; O -0.51 -3.43 0.69"}, "cell 2": {"from_its_crystal_eV": 0.95, "charge_correction_in_that_eV": 0.24, "film's_bonds_changed": {"broken": {"Ca–O": 1, "Mg–O": 2, "Si–O": 2}, "made": {"Mg–O": 3}}, "neighbours_Å": "O 1.96, O 2.13, O 2.17, O 2.46, Si 2.48", "guest's_Bader_charge_e": 1.34, "cell's_moment_μB": 4.0, "guest's_Hirshfeld_moment_μB": 4.08, "highest_filled_level": {"over_the_film's_valence_edge_eV": 0.44, "share_on_the_guest": 0.59}, "lowest_empty_level": {"over_the_film's_valence_edge_eV": 3.08, "share_on_the_guest": 0.28}, "atoms_within_3.6_Å_of_the_guest_xyz": "O -1.22 0.71 1.37; O -0.82 -1.96 -0.17; O 1.80 -0.75 -0.94; O -0.67 2.21 -0.83; Si 1.16 -0.74 2.06; O 0.64 0.79 -2.65; Si 2.06 0.53 -1.93; Si -0.57 2.13 1.85; O 2.35 1.77 -0.82; O 1.25 -2.29 1.61; O 0.79 2.69 1.27; Mg 1.99 -2.57 -0.21; O 2.56 0.07 2.10; Mg -1.05 -2.80 1.72; Mg 0.90 3.28 -0.68; Si -1.40 -2.87 -1.38; Ca -1.11 -0.36 -3.36; O 0.36 -0.87 3.47"}}}, "+2": {"mean_from_its_crystal_eV": {"r²SCAN+rVV10": -0.95, "PBEsol": 0.41}, "mean_from_the_free_atom_eV": {"r²SCAN": -3.98, "r²SCAN+rVV10": -4.4, "PBEsol": -4.15, "HSE06": -3.98, "DD-PBE0": -4.46}, "r²SCAN_lowest_sites": {"cell 1": {"charge_correction_in_that_eV": 0.86, "film's_bonds_changed": {"broken": {"Ca–O": 3, "Mg–O": 1}, "made": {"Ca–O": 4}}, "neighbours_Å": "O 2.04, O 2.05, O 2.06, O 2.19, O 2.65", "guest's_Bader_charge_e": 1.51, "cell's_moment_μB": 5.0, "guest's_Hirshfeld_moment_μB": 4.55, "highest_filled_level": {"over_the_film's_valence_edge_eV": 0.57, "share_on_the_guest": 0.66}, "atoms_within_3.6_Å_of_the_guest_xyz": "O 0.19 -0.45 1.98; O -1.04 0.73 -1.61; O 2.03 0.20 0.30; O 0.06 -2.16 -0.37; O 0.36 2.53 0.69; Si -1.11 0.03 2.80; O -1.81 1.35 2.13; Ca 1.80 -2.25 1.22; Si -1.66 -0.18 -2.75; Si 3.14 -0.34 -0.71; Si -0.42 -2.64 -1.82; Ca 1.96 1.49 2.13; Ca -0.89 3.02 -1.17; O -1.74 -1.75 -2.33; O 2.61 -0.05 -2.28"}, "cell 2": {"charge_correction_in_that_eV": 0.67, "film's_bonds_changed": {"broken": {"Ca–O": 17, "Mg–O": 11, "Si–O": 3}, "made": {"Ca–O": 18, "Mg–O": 13, "Si–O": 2}}, "neighbours_Å": "O 1.99, O 2.05, O 2.13, O 2.29, O 2.47", "guest's_Bader_charge_e": 1.52, "cell's_moment_μB": 5.0, "guest's_Hirshfeld_moment_μB": 4.56, "highest_filled_level": {"over_the_film's_valence_edge_eV": 0.43, "share_on_the_guest": 0.67}, "atoms_within_3.6_Å_of_the_guest_xyz": "O -0.24 -1.97 -0.04; O -1.04 1.14 -1.36; O 1.98 0.80 0.00; O -2.10 0.13 0.90; O 0.07 0.01 2.47; Si -1.58 0.04 2.40; Si 1.90 2.39 0.52; Si -0.51 1.15 -2.88; Si 0.86 -2.99 0.51; O 0.68 2.72 1.49; Mg -2.60 1.82 -0.35; O -0.11 -0.39 -3.25; O 1.79 -1.84 -2.20; Mg 3.29 -0.70 0.40; O 2.32 -2.44 0.96; Mg 2.38 1.58 -2.09"}}}, "+3": {"mean_from_its_crystal_eV": {"r²SCAN": 0.14, "r²SCAN+rVV10": -0.08, "PBEsol": 0.84}, "mean_from_the_free_atom_eV": {"r²SCAN": -3.08, "r²SCAN+rVV10": -3.53, "PBEsol": -3.71, "HSE06": -3.1, "DD-PBE0": -3.59}, "r²SCAN_lowest_sites": {"cell 1": {"from_its_crystal_eV": 0.13, "charge_correction_in_that_eV": 1.4, "film's_bonds_changed": {"broken": {"Ca–O": 11, "Mg–O": 3}, "made": {"Ca–O": 9}}, "neighbours_Å": "O 1.89, O 1.95, O 1.98, O 2.03, O 2.19, O 2.37", "guest's_Bader_charge_e": 1.84, "cell's_moment_μB": 4.0, "guest's_Hirshfeld_moment_μB": 3.66, "highest_filled_level": {"over_the_film's_valence_edge_eV": -0.07, "share_on_the_guest": 0.53}, "lowest_empty_level": {"over_the_film's_valence_edge_eV": 1.61, "share_on_the_guest": 0.59}, "atoms_within_3.6_Å_of_the_guest_xyz": "O -0.16 -0.27 -1.87; O -0.83 -1.70 0.47; O 0.43 0.20 1.92; O 0.56 1.96 -0.03; O 2.03 -0.80 0.18; O -2.09 0.71 0.86; Si 2.02 -0.29 1.76; Mg -1.47 -0.71 2.37; Si -1.61 -0.89 -2.44; O -2.79 -0.30 -1.51; Ca 2.13 -1.17 -2.19; Ca -1.00 2.30 2.12; Si -3.26 0.63 -0.27; Si -0.54 -3.29 0.63; Si 1.87 2.97 -0.07; Mg -0.61 3.27 -1.18"}, "cell 2": {"from_its_crystal_eV": 0.15, "charge_correction_in_that_eV": 1.18, "film's_bonds_changed": {"broken": {"Ca–O": 13, "Mg–O": 8, "Si–O": 4}, "made": {"Ca–O": 14, "Mg–O": 13, "Si–O": 3}}, "neighbours_Å": "O 1.88, O 1.92, O 2.02, O 2.04, O 2.38, O 2.52", "guest's_Bader_charge_e": 1.82, "cell's_moment_μB": 4.0, "guest's_Hirshfeld_moment_μB": 3.72, "highest_filled_level": {"over_the_film's_valence_edge_eV": -0.73, "share_on_the_guest": 0.33}, "lowest_empty_level": {"over_the_film's_valence_edge_eV": 1.5, "share_on_the_guest": 0.57}, "atoms_within_3.6_Å_of_the_guest_xyz": "O 1.61 -0.82 -0.53; O -0.74 -1.51 0.92; O 0.50 1.51 -1.24; O -1.83 0.59 0.67; O 1.45 1.55 1.08; O -1.61 -0.55 -1.87; Si -2.29 -0.94 1.09; Si 1.69 2.21 -0.35; Mg -1.14 2.62 -1.37; Si 2.22 -1.04 -2.04; Mg -1.77 2.12 1.87; O -0.88 3.25 0.45; O 2.08 -1.76 2.15; O 1.42 -0.23 -3.20; Ca 3.32 0.26 1.18; O -0.31 1.69 3.10; Si -2.51 -1.94 -1.57; O -3.20 -1.60 -0.11"}}}, "+4": {"mean_from_its_crystal_eV": {"r²SCAN": 2.7, "r²SCAN+rVV10": 2.4, "PBEsol": 2.84}, "mean_from_the_free_atom_eV": {"r²SCAN": -0.52, "r²SCAN+rVV10": -1.05, "PBEsol": -1.71, "HSE06": -0.17, "DD-PBE0": -0.35}, "r²SCAN_lowest_sites": {"cell 1": {"from_its_crystal_eV": 2.3, "charge_correction_in_that_eV": 2.68, "film's_bonds_changed": {"broken": {"Ca–O": 10, "Mg–O": 1}, "made": {"Ca–O": 7, "Mg–O": 1}}, "neighbours_Å": "O 1.82, O 1.89, O 1.90, O 1.92, O 1.98, O 2.05", "guest's_Bader_charge_e": 2.03, "cell's_moment_μB": 3.0, "guest's_Hirshfeld_moment_μB": 2.75, "lowest_empty_level": {"over_the_film's_valence_edge_eV": 0.69, "share_on_the_guest": 0.57}, "atoms_within_3.6_Å_of_the_guest_xyz": "O -0.06 -0.44 -1.77; O 1.80 -0.56 0.12; O 0.28 1.85 -0.34; O -0.74 -1.72 0.45; O 0.37 0.30 1.92; O -1.91 0.53 0.53; Si 1.95 -0.23 1.77; Mg -1.50 -0.78 2.22; Si -1.47 -0.83 -2.60; Ca -1.07 2.34 1.80; Si -3.22 0.62 -0.51; O -2.74 -0.14 -1.87; Si 1.44 3.01 -0.63; Si -0.54 -3.34 0.43; Ca 0.50 1.60 -3.12"}, "cell 2": {"from_its_crystal_eV": 3.1, "charge_correction_in_that_eV": 2.39, "film's_bonds_changed": {"broken": {"Ca–O": 14, "Mg–O": 7, "Si–O": 4}, "made": {"Ca–O": 13, "Mg–O": 12, "Si–O": 3}}, "neighbours_Å": "O 1.83, O 1.89, O 1.96, O 1.97, O 2.03, O 2.19", "guest's_Bader_charge_e": 2.0, "cell's_moment_μB": 3.0, "guest's_Hirshfeld_moment_μB": 2.83, "lowest_empty_level": {"over_the_film's_valence_edge_eV": -0.28, "share_on_the_guest": 0.55}, "atoms_within_3.6_Å_of_the_guest_xyz": "O 1.47 -0.94 -0.54; O -0.62 -1.45 1.04; O 0.48 1.45 -1.23; O 1.22 1.16 1.02; O -1.78 0.60 0.76; O -1.39 -0.56 -1.60; Si 1.69 2.04 -0.30; Si -2.20 -0.94 1.24; Mg -1.13 2.69 -1.19; Si 2.25 -1.13 -2.00; O -0.73 3.19 0.65; Mg -1.75 2.09 2.01; Si -2.36 -2.00 -1.39; O -3.07 -1.67 0.05; O 1.46 -0.32 -3.16; O -0.30 1.57 3.21; Si -2.05 0.37 -2.92"}}}}, "doubts": ["Some of these results are doubtful; see the notes after them."], "notes_on_the_results": {"doubts": ["At charge +1 in cell 1, the charge may only just stay at the guest, as it didn't in the search's first look, which can have been at another site."]}, "run_times": ["the guest's starting places, by geometry alone, 2 runs: 7 to 9 s each on 4 vCPUs (AMD EPYC 9755).", "relaxations with a learned potential, and not DFT, 20 runs (111 atoms): 6 to 34 s each on one shared H100.", "relaxations at each charge, in r²SCAN at the searches' cutoff, in our DFT code, 2 runs (111 atoms): 235 to 295 s each on one H100.", "relaxations at each charge, in r²SCAN at the searches' cutoff, in our DFT code, 12 runs (111 atoms): 680 to 2,898 s each on 4 vCPUs (AMD EPYC 9755).", "relaxations of the film with the guest taken out, in r²SCAN at the searches' cutoff, in our DFT code, 7 runs (110 atoms): 150 to 896 s each on 4 vCPUs (AMD EPYC 9755).", "single points in r²SCAN, with the search for lower states, in our DFT code, 7 runs (110 atoms): 79 to 295 s each on 8 vCPUs (AMD EPYC 9755).", "single points in r²SCAN, then r²SCAN+rVV10, then PBEsol, with the search for lower states, in our DFT code, 12 runs (110 to 111 atoms): 50 to 388 s each on 8 vCPUs (AMD EPYC, AMD EPYC 9755, Intel Xeon).", "single points in HSE06, then DD-PBE0, with the search for lower states, in our DFT code, 2 runs (110 atoms): 20 to 23 s each on one H200.", "single points in HSE06, then DD-PBE0, with the search for lower states, in our DFT code, 10 runs (111 atoms): 30 to 39 s each on one H100.", "the free atom in r²SCAN, in our DFT code (1 atoms): 28 s on 8 vCPUs (AMD EPYC).", "the free atom in r²SCAN+rVV10, in our DFT code (1 atoms): 37 s on 8 vCPUs (AMD EPYC).", "the free atom in PBEsol, in our DFT code (1 atoms): 21 s on 8 vCPUs (AMD EPYC).", "the free atom in HSE06, in our DFT code (1 atoms): 31 s on 8 vCPUs (AMD EPYC).", "the free atom in DD-PBE0, in our DFT code (1 atoms): 92 s on 8 vCPUs (AMD EPYC 9755).", "the guest's own crystal, relaxed in r²SCAN, in our DFT code (2 atoms): 22 s on 8 vCPUs (AMD EPYC).", "the guest's own crystal, relaxed in r²SCAN+rVV10, in our DFT code (2 atoms): 30 s on 8 vCPUs (AMD EPYC).", "the guest's own crystal, relaxed in PBEsol, in our DFT code (2 atoms): 14 s on 8 vCPUs (AMD EPYC)."]}